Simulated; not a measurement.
{"formula": "MgNi2H3", "space_group": "Cmce", "property": "Seebeck coefficient against doping and temperature", "of": {"carriers": "electrons"}, "method": {"name": "Boltzmann equation at a constant relaxation time, on r²SCAN's bands with spin–orbit coupling", "program": "The DFT code and BoltzTraP2 26.3.1", "known_error": "In our tests on six undoped semimetals at 300 K, it had the wrong sign in four, and missed the measured coefficients by 9 to 177 μV/K. In later tests with the DFT code on ScAs and WSi₂, whose bands overlap by over 1 eV, it had the right signs, and missed their small coefficients by up to 7 μV/K. Our only test on a doped crystal whose bands overlap by over 0.1 eV in r²SCAN was Cu₃SbSe₄, which is really a semiconductor, and there it missed measured coefficients by up to 340 μV/K."}, "notes": ["Each mass is that of one parabolic band with as many electrons and the same conductivity or Seebeck coefficient. Those are of the electrons alone, and count the undoped crystal's own among them.", "The values without an axis are for grains of all orientations side by side.", "While one sign of carrier conducts, the coefficient depends on how the relaxation time changes with energy, and not on its length. The second set of values has scattering in proportion to the density of states, which in doped crystals missed measurements by more, nearly always falling short, and sometimes had the wrong sign. Among undoped semimetals it had the measured sign in CoSi, NbP, NbAs, TaAs and ScAs, but on r²SCAN's bands not in Fe₂VAl.", "Doping only moves the Fermi level in the static crystal's bands, which is crude at 10²¹ per cm³. Phonon drag and polarons are left out, and whether the crystal can be so doped or so heated isn't calculated."], "caution": "Some of these results are doubtful; see the notes after them.", "values": {"net_doping_per_cm3": [1e+18, 1e+19, 1e+20, 1e+21], "seebeck_coefficient_microvolt_per_K": {"300 K": [0, 0, 1, 2], "600 K": [2, 2, 2, 4], "900 K": [2, 2, 2, 4]}, "seebeck_coefficient_with_scattering_by_density_of_states_microvolt_per_K": {"300 K": [-16, -16, -16, -14], "600 K": [-32, -32, -31, -29], "900 K": [-46, -46, -46, -43]}, "seebeck_coefficient_by_axis_microvolt_per_K": {"a": {"300 K": [-3, -3, -3, -3], "600 K": [-6, -6, -6, -6], "900 K": [-10, -10, -10, -9]}, "b": {"300 K": [14, 14, 14, 19], "600 K": [31, 31, 32, 42], "900 K": [48, 48, 49, 59]}, "c": {"300 K": [-4, -4, -4, -3], "600 K": [-7, -7, -7, -6], "900 K": [-11, -11, -10, -9]}}, "conductivity_over_relaxation_time_1e18_per_ohm_m_s": {"300 K": [330, 330, 330, 330], "600 K": [330, 330, 330, 320], "900 K": [320, 320, 320, 320]}, "conductivity_over_relaxation_time_by_axis_1e18_per_ohm_m_s": {"a": {"300 K": [410, 410, 410, 410], "600 K": [410, 410, 410, 410], "900 K": [410, 410, 410, 410]}, "b": {"300 K": [230, 230, 230, 210], "600 K": [220, 220, 220, 200], "900 K": [200, 200, 200, 180]}, "c": {"300 K": [350, 350, 350, 360], "600 K": [350, 350, 350, 360], "900 K": [350, 350, 350, 360]}}, "undoped_seebeck_coefficient_microvolt_per_K": {"300 K": 0, "600 K": 2, "900 K": 2}, "undoped_seebeck_coefficient_with_scattering_by_density_of_states_microvolt_per_K": {"300 K": -16, "600 K": -32, "900 K": -46}, "undoped_seebeck_coefficient_by_axis_microvolt_per_K": {"a": {"300 K": -3, "600 K": -6, "900 K": -10}, "b": {"300 K": 14, "600 K": 31, "900 K": 48}, "c": {"300 K": -4, "600 K": -7, "900 K": -11}}, "undoped_conductivity_over_relaxation_time_1e18_per_ohm_m_s": {"300 K": 330, "600 K": 330, "900 K": 320}, "undoped_conductivity_over_relaxation_time_by_axis_1e18_per_ohm_m_s": {"a": {"300 K": 410, "600 K": 410, "900 K": 410}, "b": {"300 K": 230, "600 K": 220, "900 K": 200}, "c": {"300 K": 350, "600 K": 350, "900 K": 350}}, "undoped_carriers_of_each_sign_per_cm3": {"300 K": 4.5e+21, "600 K": 4.5e+21, "900 K": 4.6e+21}, "fermi_level_above_the_conduction_band_bottom_eV": {"300 K": [0.57, 0.57, 0.57, 0.61], "600 K": [0.58, 0.58, 0.58, 0.62], "900 K": [0.59, 0.59, 0.6, 0.64]}, "conductivity_mass_in_electron_masses": {"300 K": [0.97, 0.97, 0.96, 0.96], "600 K": [0.96, 0.96, 0.96, 0.96], "900 K": [0.96, 0.96, 0.96, 0.96]}, "seebeck_mass_in_electron_masses": {"300 K": [1.2, 1.2, 1.2, 1.1], "600 K": [1.2, 1.2, 1.2, 1.1], "900 K": [1.2, 1.2, 1.2, 1.2]}, "overlap_of_these_bands_eV": 1.91}, "structure": {"cell": {"a": 4.461, "b": 8.764, "c": 4.643}, "sites": [["Mg", "4a", 0, 0, 0], ["Ni", "8f", 0, 0.1847, 0.4483], ["H", "4b", 0.5, 0, 0], ["H", "8e", 0.25, 0.2878, 0.25]], "relaxed_in": "r²SCAN", "starting_structure": "a calculated one from the Open Quantum Materials Database"}, "ground_state": {"method": "r²SCAN", "program": "dft", "energy_above_hull_meV_per_atom": 0, "magnetic_order": "none"}, "notes_on_the_results": {"notes": ["The undoped crystal's own electrons and holes change the coefficient by 10 μV/K or more up to 10²¹ per cm³ at 300 K, up to 10²¹ at 600 K and up to 10²¹ at 900 K, and the second set's often at heavier doping and lower temperature too. Those values, of which some even have their sign reversed, hang on the overlap, and on giving electrons and holes the same relaxation time. r²SCAN can close a real gap.", "The bands have an overlap of 1.91 eV, against an overlap of 1.92 eV without spin–orbit coupling. A narrow gap or an overlap can change much with the method, and these results with it.", "Within 0.3 eV of their bottom, the conduction bands have minima at a point near k = (0.55, 0.14, 0.5) (2 valleys). Here k is in the reciprocal axes of the conventional cell. Valleys with a barrier of under 15 meV between them count as one.", "BoltzTraP2 interpolated the bands from 605 k-points that symmetry leaves distinct, and misses further points in and around the overlap by about 11 meV.", "If the real crystal has a gap, even HSE06 may leave it too narrow or closed, since the structure was relaxed without one, which can move the bonds that set it.", "The undoped values hang on the overlap, and the coefficient above all on the assumption that electrons and holes have the same relaxation time. At 600 and 900 K the two sets disagree even in its sign, so the bands alone don't settle it.", "No doping that was calculated gives the coefficient the carriers' own sign, so they have no power factor."]}, "run_times": {"this_property": ["r²SCAN+SOC single point with band energies, 3 runs (12 atoms, 640 k-points): from 28 s (bands at 98 k-points) to 41 s (bands at 288 k-points) on 16 vCPUs (Intel Xeon), summing to 1.7 min.", "BoltzTraP2, band interpolation and Boltzmann transport (12 atoms, 14 bands, 605 irreducible k-points): 12 s on 4 vCPUs (AMD EPYC).", "BoltzTraP2, band interpolation and search for valleys (12 atoms, 14 bands, 605 irreducible k-points): 6 s on 4 vCPUs (AMD EPYC).", "Together these used 29 vCPU-minutes."]}}